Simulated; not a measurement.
{"formula": "C4H8Br2O2Zn", "space_group": "P2_1/c", "property": "spin–orbit splittings at the band edges", "method": {"name": "r²SCAN with spin–orbit coupling", "program": "dft", "known_error": "In our tests on 11 semiconductors with no atom heavier than tellurium, r²SCAN's split-off energies were typically 5% under the measured ones (in Carrier and Wei, arXiv:cond-mat/0403409), while its gaps are usually too narrow, and its spin splittings have had only one test against measurement (Sakano et al., arXiv:1205.3005)."}, "notes": ["The bands, and so the gap, were made self-consistent with spin–orbit coupling, with no atom moved.", "The crystal has an inversion, which with time reversal keeps every level twofold, so no band's spins are split.", "The remaining notes are on the crystal's structure and ground state.", "The gap in r²SCAN+rVV10 is typically 20 to 30% too narrow, by our tests."], "structure": {"cell": {"a": 7.065, "b": 11.779, "c": 11.086, "beta": 119.25}, "sites": [["Zn", "4e", 0.1151, 0.1836, 0.2694], ["H", "4e", 0.1324, 0.5561, 0.8442], ["H", "4e", 0.1464, 0.1326, 0.9787], ["H", "4e", 0.2242, 0.6167, 0.572], ["H", "4e", 0.2382, 0.5066, 0.0173], ["H", "4e", 0.2761, 0.5537, 0.444], ["H", "4e", 0.3545, 0.0805, 0.1415], ["H", "4e", 0.4047, 0.6925, 0.0191], ["H", "4e", 0.4896, 0.6397, 0.902], ["C", "4e", 0.1765, 0.5498, 0.4941], ["C", "4e", 0.1912, 0.0655, 0.0562], ["C", "4e", 0.2783, 0.5279, 0.9363], ["C", "4e", 0.4523, 0.6169, 0.9838], ["O", "4e", 0.045, 0.0705, 0.1129], ["O", "4e", 0.3521, 0.0742, 0.3986], ["Br", "4e", 0.1818, 0.6817, 0.1955], ["Br", "4e", 0.2878, 0.1545, 0.7544]], "relaxed_in": "r²SCAN+rVV10", "starting_structure": "a measured one from the Crystallography Open Database"}, "values": {"r²SCAN_gap_without_the_coupling_eV": 5.05, "r²SCAN_gap_with_the_coupling_eV": 4.97, "valence_top_at": "Γ", "conduction_bottom_at": "Γ", "valence_spin_splitting_meV": 0, "valence_spin_splitting_coefficient_α_eV_Å": 0, "conduction_spin_splitting_meV": 0, "conduction_spin_splitting_coefficient_α_eV_Å": 0}, "ground_state": {"method": "r²SCAN+rVV10", "program": "dft", "energy_above_hull_meV_per_atom": 164, "magnetic_order": "none"}, "notes_on_the_results": {"notes": ["Without the coupling, neither edge is a threefold level that lies clear of the other bands, so no split-off energy is given."]}, "run_times": {"this_property": ["r²SCAN single point, 2 runs (68 atoms): 12 s (12 k-points) and 25 s (48 k-points) on 16 vCPUs (AMD EPYC).", "r²SCAN single point with band energies, 2 runs (68 atoms, 12 k-points): 16 s (bands at 15 k-points) and 27 s (bands at 57 k-points) on 16 vCPUs (AMD EPYC).", "r²SCAN+SOC single point with band energies (68 atoms, 12 k-points, with a search for the band edges over many further k-points): 38 s on 16 vCPUs (AMD EPYC).", "Together these used 31 vCPU-minutes."]}}